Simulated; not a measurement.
{"formula": "C8H12O2", "space_group": "P-1", "property": "band gap under pressure", "method": {"name": "r²SCAN+rVV10, from cells of slightly less and more volume with the shape and atoms relaxed, at 0 K", "program": "dft", "known_error": "In our tests of r²SCAN on nine mostly stiff crystals without moments, the gap's dE/d ln V was on average 1.0 eV from the measured one and its dE/dP 7 meV per GPa, though a soft crystal's error per GPa can be many times that."}, "notes": ["Its molecules, chains or layers are only weakly bound to one another, so the modulus, and any slope per GPa, is rough.", "The remaining notes are on the crystal's structure and ground state.", "In a crystal of molecules, the gap in r²SCAN+rVV10 was typically 35 to 45% narrower than by G₀W₀ in our tests."], "caution": "Some of these results are doubtful; see the notes after them.", "values": {"gap_slope_with_pressure_meV_per_GPa": -34.0, "gap_slope_with_log_volume_eV": 0.39, "least_direct_gap_slope_with_log_volume_eV": 0.48, "hydrostatic_bulk_modulus_GPa": 11.5}, "structure": {"cell": {"a": 5.751, "b": 5.909, "c": 10.495, "alpha": 102.11, "beta": 90.21, "gamma": 94.5}, "sites": [["C", "2i", 0.0243, 0.4865, 0.3165], ["C", "2i", 0.0556, 0.6767, 0.2369], ["C", "2i", 0.179, 0.8783, 0.3371], ["C", "2i", 0.237, 0.5718, 0.1362], ["C", "2i", 0.285, 0.4958, 0.3522], ["C", "2i", 0.3391, 0.7539, 0.4156], ["C", "2i", 0.3571, 0.7556, 0.0756], ["C", "2i", 0.3942, 0.45, 0.2166], ["H", "2i", 0.0444, 0.6815, 0.7416], ["H", "2i", 0.05, 0.9713, 0.3992], ["H", "2i", 0.0855, 0.4638, 0.5989], ["H", "2i", 0.0999, 0.2785, 0.8086], ["H", "2i", 0.1438, 0.4456, 0.058], ["H", "2i", 0.2766, 1.0053, 0.2918], ["H", "2i", 0.2961, 0.7883, 0.519], ["H", "2i", 0.3042, 0.9661, 0.9645], ["H", "2i", 0.3342, 0.3778, 0.4129], ["H", "2i", 0.3861, 0.2642, 0.1742], ["H", "2i", 0.4238, 0.4819, 0.7809], ["H", "2i", 0.5237, 0.8089, 0.4088], ["O", "2i", 0.217, 0.8391, 0.0002], ["O", "2i", 0.4369, 0.1709, 0.9037]], "relaxed_in": "r²SCAN+rVV10", "starting_structure": "a measured one from the Crystallography Open Database"}, "ground_state": {"method": "r²SCAN+rVV10", "program": "dft", "energy_above_hull_meV_per_atom": 105, "band_gap_eV": 5.45, "magnetic_order": "none"}, "notes_on_the_results": {"notes": ["With 2% less and more volume (steps of 0.02 in ln V), and the shape and atoms relaxed, the pressure changes by +0.25 and −0.21 GPa, which is a bulk modulus of 11.5 GPa. Each 1% of volume changes a by 0.38%, b by 0.34% and c by 0.25%, and the angles too.", "The r²SCAN+rVV10 gap changes by −8 meV when squeezed and by +7 meV when stretched, so dE/d ln V is 0.39 eV and dE/dP is −34.0 meV per GPa.", "The least direct gap changes by −10 meV when squeezed and by +9 meV when stretched, so its dE/d ln V is 0.48 eV and its dE/dP is −41.8 meV per GPa.", "A slope of under 1 eV in the volume is within the method's error, so even its sign is unsure.", "The remaining notes are on the crystal's structure and ground state.", "Its volume ends 7% smaller than in the measured structure from which it began. The calculation leaves out thermal and zero-point expansion."]}, "run_times": {"this_property": ["r²SCAN+rVV10 relaxation in a fixed cell, 11 runs (44 atoms, 126 k-points): from 16 s (1 step) to 87 s (9 steps) on 16 vCPUs, summing to 6.3 min.", "r²SCAN+rVV10 single point with band energies, 3 runs (44 atoms, 32 k-points, bands at 62 k-points): 8 to 15 s each on 16 vCPUs, summing to 33 s.", "Together these used 1.8 vCPU-hours."]}}